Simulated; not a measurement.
{"formula": "LuBi2O4Cl", "space_group": "P4/mmm", "property": "band gap under pressure", "method": {"name": "r²SCAN, from cells of slightly less and more volume with the shape and atoms relaxed, at 0 K", "program": "dft", "known_error": "In our tests of r²SCAN on nine mostly stiff crystals without moments, the gap's dE/d ln V was on average 1.0 eV from the measured one and its dE/dP 7 meV per GPa, though a soft crystal's error per GPa can be many times that."}, "notes": ["The slopes leave out spin–orbit coupling, which can change them.", "The remaining notes are on the crystal's structure and ground state.", "The gap in r²SCAN is typically 20 to 30% too narrow, by our tests.", "With spin–orbit coupling a gap in r²SCAN is usually too narrow, so it needn't be nearer the real one than the gap without."], "structure": {"cell": {"a": 3.83, "c": 8.951}, "sites": [["Lu", "1a", 0, 0, 0], ["Bi", "2h", 0.5, 0.5, 0.2757], ["O", "4i", 0, 0.5, 0.1503], ["Cl", "1b", 0, 0, 0.5]], "relaxed_in": "r²SCAN", "starting_structure": "a measured one from the Crystallography Open Database"}, "values": {"gap_slope_with_pressure_meV_per_GPa": -31.2, "gap_slope_with_log_volume_eV": 2.23, "least_direct_gap_slope_with_log_volume_eV": 2.36, "hydrostatic_bulk_modulus_GPa": 71.6}, "ground_state": {"method": "r²SCAN", "program": "dft", "energy_above_hull_meV_per_atom": 0, "band_gap_eV": 1.83, "band_gap_with_spin_orbit_eV": 1.64, "magnetic_order": "none"}, "notes_on_the_results": {"notes": ["With 2% less and more volume (steps of 0.02 in ln V), and the shape and atoms relaxed, the pressure changes by +1.52 and −1.35 GPa, which is a bulk modulus of 71.6 GPa. Each 1% of volume changes a by 0.17% and c by 0.65%.", "The r²SCAN gap changes by −45 meV when squeezed and by +45 meV when stretched, so dE/d ln V is 2.23 eV and dE/dP is −31.2 meV per GPa.", "The least direct gap changes by −49 meV when squeezed and by +46 meV when stretched, so its dE/d ln V is 2.36 eV and its dE/dP is −33.0 meV per GPa."]}, "run_times": {"this_property": ["r²SCAN relaxation in a fixed cell, 5 runs (8 atoms, 294 k-points): from 10 s (1 step) to 27 s (4 steps) on 4 vCPUs (AMD EPYC), summing to 94 s.", "r²SCAN single point with band energies, 3 runs (8 atoms, 72 k-points): from 6 s (bands at 27 k-points) to 6 s (bands at 25 k-points) on 4 vCPUs (AMD EPYC), summing to 18 s.", "Together these used 7.5 vCPU-minutes."]}}